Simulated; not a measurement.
{"formula": "Al3BC", "space_group": "P6_3/mmc", "property": "relaxed structure and formation energy", "method": {"name": "r²SCAN", "program": "dft", "known_error": "On alloys and other crystals with few anions or none in our tests, it missed measured formation enthalpies by 0.05 eV per atom and volumes by 1.5% on average. Its competing phases and elements may have used any of our builds. Put on one zero, their energies agreed within 0.13 meV per atom in nine of ten, but about one magnetic run in fifty ended in another state."}, "notes": ["A learned potential took the relaxation's first steps, and DFT finished it. No distortion of lower symmetry was looked for, except any that an order of spins or orbitals brings, so the crystal may be unstable against one.", "The hull is built from a list of measured and predicted phases of these elements, in the same method. Most of those were relaxed by a learned potential and then loosely by DFT, which in a few left the potential's cell as it was.", "A label such as Al1 counts that element's sites, in the structure's order.", "The formation energy is relative to fcc Al, α-rhombohedral B and graphite.", "The relaxed crystal is itself among the listed phases, one from the Materials Project."], "caution": "Some of these results are doubtful; see the notes after them.", "values": {"formation_energy_eV_per_atom": -0.19, "energy_above_hull_meV_per_atom": 8, "cohesive_energy_eV_per_atom": 5.11, "band_gap_eV": 0.7, "gap_is_direct": false, "least_direct_gap_eV": 1.96, "density_g_per_cm3": 2.85, "volume_Å3_per_atom": 12.08, "magnetic_order": "none", "dimensions_of_bonding": 3, "is_polar": false, "nearest_neighbours_Å": {"Al–C": 2.0, "Al–B": 2.19}, "neighbours": {"Al1": "3 C at 2.01 Å [AlC₃ trigonal plane]", "Al2": "1 C at 2.00 Å, 3 B at 2.19 Å and 3 Al at 2.66 Å [AlCB₃ tetrahedron, angles 105 to 113°]", "B": "6 Al at 2.19 Å", "C": "5 Al (2 at 2.00 and 3 at 2.01 Å)"}, "lowest_mixture_of_other_formulas": [{"formula": "Al4C3", "space_group": "R-3m", "share_of_atoms": 0.467, "formation_energy_eV_per_atom": -0.22, "structure_is_from": "the Materials Project"}, {"formula": "Al23B50", "space_group": "P-1", "share_of_atoms": 0.292, "formation_energy_eV_per_atom": -0.065, "structure_is_from": "the Materials Project"}, {"formula": "Al", "share_of_atoms": 0.241}], "energy_above_that_mixture_meV_per_atom": -68}, "structure": {"cell": {"a": 3.486, "c": 11.474}, "sites": [["Al", "2b", 0, 0, 0.25], ["Al", "4f", "1/3", "2/3", 0.0757], ["B", "2a", 0, 0, 0], ["C", "2c", "1/3", "2/3", 0.25]], "relaxed_in": "r²SCAN", "before_relaxation": {"source": "a calculated one from the Materials Project", "space_group": "P6_3/mmc", "cell": {"a": 3.481, "c": 11.468}, "sites": [["Al", "2b", 0, 0, 0.25], ["Al", "4f", "1/3", "2/3", 0.0758], ["B", "2a", 0, 0, 0], ["C", "2c", "1/3", "2/3", 0.25]]}}, "notes_on_the_results": {"notes": ["With a gap as narrow as this crystal's, r²SCAN can put the wrong valley lowest, as it does in Ge.", "Through its 3 C, Al1 shares corners with 12 Al (Al–C–Al 90 to 120°). Through its 1 C, Al2 shares corners with 4 Al (Al–C–Al 90 to 180°). That count leaves out B.", "The crystal lies 8 meV per atom above another structure of this formula, one from our own calculations in space group Pnma. That structure has a formation energy of −0.197 eV per atom and 12.1 Å³ per atom, and is listed with 20 atoms in its primitive cell. On its own mesh of k-points, that structure's gap is 0.8 eV in r²SCAN (a full calculation, which looks between those k-points, may find it up to 1 eV narrower, or closed).", "No moments survive from a start with parallel spins.", "The band gap is indirect, from Γ to M. The least direct gap lies at Γ.", "At its size, the gap in r²SCAN is typically 20 to 40% too narrow, by our tests, and can be under half the real one."]}, "run_times": {"relaxation_and_ground_state": ["r²SCAN single point, 2 runs (10 atoms): 6 s (98 k-points, spin-polarised) and 6 s (484 k-points) on 4 vCPUs (AMD EPYC).", "r²SCAN relaxation (10 atoms, 243 k-points, 6 steps): 7 s on 4 vCPUs (AMD EPYC).", "r²SCAN single point with band energies, 2 runs (10 atoms, 243 k-points): 5 s (bands at 19 k-points) and 8 s (bands at 102 k-points) on 4 vCPUs (AMD EPYC).", "Together these used 2.1 vCPU-minutes."]}}